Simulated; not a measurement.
{"formula": "CaMg2In4", "space_group": "I4/mmm", "property": "relaxed structure and formation energy", "method": {"name": "r²SCAN", "program": "dft", "known_error": "On alloys and other crystals with few anions or none in our tests, it missed measured formation enthalpies by 0.05 eV per atom and volumes by 1.5% on average. Its competing phases and elements may have used any of our builds. Put on one zero, their energies agreed within 0.13 meV per atom in nine of ten, but about one magnetic run in fifty ended in another state."}, "notes": ["A learned potential took the relaxation's first steps, and DFT finished it. No distortion of lower symmetry was looked for, except any that an order of spins or orbitals brings, so the crystal may be unstable against one.", "The hull is built from a list of measured and predicted phases of these elements, in the same method. Most of those were relaxed by a learned potential and then loosely by DFT, which in a few left the potential's cell as it was.", "The states at the Fermi level are averaged over about 0.1 eV.", "The formation energy is relative to fcc Ca, hcp Mg and tetragonal In.", "Our list of phases has no other structure of this formula, so none was compared."], "values": {"formation_energy_eV_per_atom": -0.267, "energy_above_hull_meV_per_atom": 65, "cohesive_energy_eV_per_atom": 2.42, "band_gap_eV": 0.0, "states_at_fermi_level_per_eV_per_atom": 0.42, "unenhanced_sommerfeld_coefficient_mJ_per_K2_per_mol_of_atoms": 1.0, "density_g_per_cm3": 5.22, "volume_Å3_per_atom": 24.91, "magnetic_order": "none", "dimensions_of_bonding": 3, "is_polar": false, "nearest_neighbours_Å": {"Mg–Mg": 2.95, "In–In": 3.06, "Ca–In": 3.27}, "neighbours": {"Ca": "12 In (4 at 3.27 and 8 at 3.66 Å)", "Mg": "2 Mg at 2.95 Å and 8 In at 3.14 Å", "In": "4 In (2 at 3.06 and 2 at 3.15 Å), 4 Mg at 3.14 Å and 3 Ca (1 at 3.27 and 2 at 3.66 Å)"}, "lowest_mixture_of_other_formulas": [{"formula": "MgIn", "space_group": "P4/mmm", "share_of_atoms": 0.571, "formation_energy_eV_per_atom": -0.136, "structure_is_from": "the Materials Project"}, {"formula": "CaIn2", "space_group": "P6_3/mmc", "share_of_atoms": 0.429, "formation_energy_eV_per_atom": -0.594, "structure_is_from": "the Materials Project"}], "energy_above_that_mixture_meV_per_atom": 65}, "structure": {"cell": {"a": 7.687, "c": 5.903}, "sites": [["Ca", "2a", 0, 0, 0], ["Mg", "4d", 0, 0.5, 0.25], ["In", "8h", 0.3011, 0.3011, 0]], "relaxed_in": "r²SCAN", "before_relaxation": {"source": "a calculated one from the Alexandria database", "space_group": "I4/mmm", "cell": {"a": 7.789, "c": 5.917}, "sites": [["Ca", "2a", 0, 0, 0], ["Mg", "4d", 0, 0.5, 0.25], ["In", "8h", 0.3015, 0.3015, 0]]}}, "notes_on_the_results": {"notes": ["No moments survive from a start with parallel spins."]}, "run_times": {"relaxation_and_ground_state": ["The learned potential PET-MAD, first guess at the structure, which DFT may not use (7 atoms): 9 s on 4 vCPUs (AMD EPYC).", "r²SCAN single point, 4 runs (7 atoms): from 4 s (192 k-points, light settings) to 11 s (192 k-points, spin-polarised, light settings) on 4 vCPUs (AMD EPYC), summing to 34 s.", "r²SCAN relaxation (7 atoms, 256 k-points, 4 steps): 14 s on 4 vCPUs (AMD EPYC).", "r²SCAN single point with band energies (7 atoms, 256 k-points, bands at 146 k-points): 15 s on 4 vCPUs (AMD EPYC).", "Together these used 4.8 vCPU-minutes."]}}